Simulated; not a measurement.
{"formula": "C22H16Cd3N30S6", "space_group": "P-1", "property": "spin–orbit splittings at the band edges", "method": {"name": "r²SCAN with spin–orbit coupling", "program": "dft", "known_error": "In our tests on 11 semiconductors with no atom heavier than tellurium, r²SCAN's split-off energies were typically 5% under the measured ones (in Carrier and Wei, arXiv:cond-mat/0403409), while its gaps are usually too narrow, and its spin splittings have had only one test against measurement (Sakano et al., arXiv:1205.3005)."}, "notes": ["The bands, and so the gap, were made self-consistent with spin–orbit coupling, with no atom moved.", "The crystal has an inversion, which with time reversal keeps every level twofold, so no band's spins are split.", "Coordinates of k are in the reciprocal axes of the conventional cell.", "The remaining notes are on the crystal's structure and ground state.", "The gap in r²SCAN+rVV10 is typically 20 to 30% too narrow, by our tests."], "values": {"r²SCAN_gap_without_the_coupling_eV": 3.69, "r²SCAN_gap_with_the_coupling_eV": 3.69, "valence_top_at": "zone-boundary point k = (0.5, 0, 0)", "conduction_bottom_at": "zone-boundary point k = (0.5, 0, 0)", "valence_spin_splitting_meV": 0, "valence_spin_splitting_coefficient_α_eV_Å": 0, "conduction_spin_splitting_meV": 0, "conduction_spin_splitting_coefficient_α_eV_Å": 0}, "structure": {"cell": {"a": 6.84, "b": 10.444, "c": 13.927, "alpha": 88.06, "beta": 80.42, "gamma": 80.54}, "sites": [["Cd", "1a", 0, 0, 0], ["Cd", "2i", 0.2602, 0.6293, 0.5857], ["C", "2i", 0.031, 0.0856, 0.361], ["C", "2i", 0.0904, 0.5543, 0.3867], ["C", "2i", 0.1642, 0.3863, 0.0629], ["C", "2i", 0.1916, 0.1358, 0.7932], ["C", "2i", 0.2565, 0.181, 0.0966], ["C", "2i", 0.2443, 0.1716, 0.5419], ["C", "2i", 0.3432, 0.7946, 0.0952], ["C", "2i", 0.3723, 0.9703, 0.7105], ["C", "2i", 0.3804, 0.6407, 0.8765], ["C", "2i", 0.4166, 0.3375, 0.26], ["C", "2i", 0.473, 0.2548, 0.6011], ["N", "2i", 0.0565, 0.3197, 0.0216], ["N", "2i", 0.0753, 0.8233, 0.6012], ["N", "2i", 0.114, 0.1905, 0.044], ["N", "2i", 0.1961, 0.5704, 0.4416], ["N", "2i", 0.1968, 0.0329, 0.8488], ["N", "2i", 0.2756, 0.8832, 0.0498], ["N", "2i", 0.2921, 0.3028, 0.1109], ["N", "2i", 0.2877, 0.6192, 0.8059], ["N", "2i", 0.3022, 0.1003, 0.7046], ["N", "2i", 0.31, 0.9281, 0.797], ["N", "2i", 0.3334, 0.1749, 0.6227], ["N", "2i", 0.3249, 0.245, 0.4743], ["N", "2i", 0.4328, 0.3335, 0.1616], ["N", "2i", 0.416, 0.6332, 0.7201], ["N", "2i", 0.4678, 0.2978, 0.5123], ["H", "2i", 0.114, 0.2327, 0.811], ["H", "2i", 0.156, 0.4905, 0.0625], ["H", "2i", 0.1235, 0.118, 0.5387], ["H", "2i", 0.2889, 0.317, 0.3113], ["H", "2i", 0.3357, 0.0934, 0.1245], ["H", "2i", 0.323, 0.6413, 0.9533], ["H", "2i", 0.4335, 0.7221, 0.3487], ["H", "2i", 0.4648, 0.9153, 0.6506], ["S", "2i", 0.0465, 0.4735, 0.694], ["S", "2i", 0.1735, 0.9579, 0.312], ["S", "2i", 0.4418, 0.6704, 0.154]], "relaxed_in": "r²SCAN+rVV10", "starting_structure": "a measured one from the Crystallography Open Database"}, "ground_state": {"method": "r²SCAN+rVV10", "program": "dft", "energy_above_hull_meV_per_atom": 351, "magnetic_order": "none"}, "notes_on_the_results": {"notes": ["Without the coupling, neither edge is a threefold level that lies clear of the other bands, so no split-off energy is given."]}, "run_times": {"this_property": ["r²SCAN single point, 2 runs (77 atoms): 10 s (12 k-points) and 26 s (48 k-points) on 16 vCPUs (AMD EPYC).", "r²SCAN single point with band energies, 3 runs (77 atoms, 12 k-points): from 18 s (bands at 15 k-points) to 39 s (bands at 45 k-points) on 16 vCPUs (AMD EPYC), summing to 96 s.", "r²SCAN+SOC single point with band energies (77 atoms, 12 k-points, with a search for the band edges over many further k-points): 51 s on 16 vCPUs (AMD EPYC).", "Together these used 49 vCPU-minutes."]}}